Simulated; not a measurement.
{"property": "the formation energy and dipole of a step, from a vicinal face", "crystal": "fcc Cu", "terrace": "(111)", "step": "the A step (close-packed, with a square microfacet)", "vicinal_face": "(557)", "PBEsol_sizes_ang": {"terraces' width": 12.39, "step's period": 2.52, "step's height": 2.06}, "series": ["The A step (close-packed, with a square microfacet) on Cu(111), by the terraces' width", "The A step (close-packed, with a square microfacet) between (111) terraces, on the (557) faces of fcc crystals, by the crystal"], "method": "Plane-wave PAW DFT in VASP 6.6.1, in r²SCAN+rVV10, PBEsol, RPBE and LDA, with the dataset Cu (made for PBE), a cutoff of 400 eV and 0.3 eV of first-order Methfessel–Paxton smearing, from which the energies are extrapolated to none. In rVV10, b is 11.95. PBEsol relaxed the atoms, keeping their symmetry, until no force passed 0.009 eV/Å, with rough real-space projectors and 24 k-points in the whole zone. Each method's energy is a single point on that structure, stretched to the method's own bulk lattice, on 135 k-points in PBEsol and as dense a mesh in the others. Each slab's energy includes a small correction for the truncation of its Ewald sum. The runs have no spin. There is no spin–orbit, zero-point or thermal term. No reconstruction was tried, though some real faces and edges have one.", "definitions": "A vicinal face is a regular staircase of terraces and steps, each one layer high. The step's energy is the face's energy less that of its terraces, for each period or length of step, so it includes the steps' interaction at this spacing. The terraces' part is read from a straight line through the energies of relaxed flat slabs of 4 to 13 layers, whose single points have 1936 k-points, at as many Cu atoms for the area projected on the terrace. That fit, and the mean that gives the terrace's work function, weight the thicker slabs more. The dipole is the fall in the work function from the flat terrace's, times the face's area for each period of step and the vacuum's permittivity, and is positive with its positive end outward. Each slab was cut from the bulk crystal with a centre of inversion, so that its two faces are alike, and no atom is held. Lengths are in Å, and atoms are listed from the outermost in. Neighbours are those within 3.03 Å as cut. An atom's move and the mean change in its distances to them are from the slab as cut. Its d centre is the mean energy of its filled d states, relative to the Fermi level.", "known_errors": "This method missed our check against 13 measured step energies, some of which are free energies at high temperature. r²SCAN+rVV10's median error was 17% (PBEsol 11%, LDA 14%, RPBE 41%), within our mark of 20%, but only 61% of clearly different pairs came in the right order, where we asked for 80%. Its eight values on Cu, Ag, Pt and Pb were all within 20%, and two on TiN(100) within 31%. On Nb(110) it was five times the measured value, whose surface probably held oxygen. Its dipoles were 28% under the measured one on Cu(111), and 76% under on Pt(111). In PBEsol tests, steps' energies on Cu(111), Cu(100), Ru(0001), Mo(110) and Ir(111) stayed within ±1.5% in slabs 16 to 24 Å thick. Al's were up to 17% higher at 18 Å than at 24 Å with a denser k-mesh and wider smearing, and their dipoles were up to 3.5 times as large, or of the other sign. From 24 to 36 Å, four of Al's then stayed within ±3%, though their dipoles still moved by 10 to 28%. One on Ir(110) varied by ±9% from 18 to 30 Å, one on Pb(100) by ±10% from 18 to 24 Å, and one on Pb(111) by ±13% from 18 to 36 Å. On wide terraces of Cu and Ag, a k-mesh 1.7 times as dense each way moved them by 1 to 3%. Relaxing in each method moved those on Cu, Ru, Mo and TiN(100) by at most 0.5%. None of 13 steps found a lower structure when shaken in a cell twice as long.", "step_energy_meV_per_period": {"r²SCAN+rVV10": 332, "PBEsol": 316, "RPBE": 238, "LDA": 336}, "step_energy_meV_per_ang": {"r²SCAN+rVV10": 131.6, "PBEsol": 125.2, "RPBE": 91.4, "LDA": 134.8}, "agreement": "The methods agree on its sign, and their range is 32% of their mean.", "changes_in_PBEsol's_energy_per_period_in_numerical_checks": {"a slab about 13 Å thick in place of 18": "-3 meV (1%)", "a k-mesh about 1.25 times as coarse each way": "-1 meV (0%)", "the two flat slabs of the nearest thicknesses in place of the line through all": "+0 meV (0%)"}, "vicinal_face's_surface_energy_J_per_m2": {"r²SCAN+rVV10": 1.965, "PBEsol": 1.75, "RPBE": 1.193, "LDA": 1.924}, "vicinal_face's_work_function_eV": {"r²SCAN+rVV10": 4.76, "PBEsol": 4.77, "RPBE": 4.43, "LDA": 5.04}, "step_dipole_debye_per_period": {"r²SCAN+rVV10": 0.136, "PBEsol": 0.126, "RPBE": 0.117, "LDA": 0.122}, "change_in_PBEsol's_dipole_on_the_thinner_slab": "-0.006 debye (4%)", "in_PBEsol": {"missing_neighbours_per_period_beyond_the_terraces'": 2.0, "estimate_from_the_terrace's_energy_and_square_roots_of_neighbour_counts_meV_per_period": 415, "fall_in_the_step's_energy_by_relaxation_meV_per_period": 52, "slab": {"face": "(557)", "atoms": {"Cu": 49}, "thickness_in_the_terrace's_layers": 8.6, "cell_ang": [[2.524, 0.0, 0.0], [1.262, 12.557, 0.0], [0.0, 0.0, 29.2]], "upper_face's_atoms_that_lack_neighbours": ["Cu at 2.52 1.43 23.08; 7 neighbours; moved by +0.00 -0.09 -0.13; bonds -1.8%; d centre -2.42 eV", "Cu at 2.52 11.88 22.78; 9 neighbours; moved by +0.00 -0.04 -0.07; bonds -0.8%; d centre -2.60 eV", "Cu at 1.26 9.76 22.42; 9 neighbours; moved by +0.00 +0.00 -0.07; bonds -0.7%; d centre -2.61 eV", "Cu at 2.52 7.62 22.09; 9 neighbours; moved by +0.00 +0.01 -0.04; bonds -0.6%; d centre -2.60 eV", "Cu at 1.26 5.48 21.77; 9 neighbours; moved by +0.00 +0.03 -0.01; bonds -0.5%; d centre -2.58 eV", "Cu at 2.52 3.34 21.47; 10 neighbours; moved by +0.00 +0.04 +0.06; bonds +0.2%; d centre -2.65 eV"]}}, "terrace's_surface_energy_J_per_m2": {"r²SCAN+rVV10": 1.822, "PBEsol": 1.613, "RPBE": 1.095, "LDA": 1.774}, "terrace's_work_function_eV": {"r²SCAN+rVV10": 4.92, "PBEsol": 4.92, "RPBE": 4.56, "LDA": 5.18}, "bulk_lattices_ang": {"r²SCAN+rVV10": {"a": 3.571}, "PBEsol": {"a": 3.57}, "RPBE": {"a": 3.677}, "LDA": {"a": 3.528}}, "run_times": ["r²SCAN+rVV10 fit of a bulk lattice, in VASP (1 atoms): 269 s on 16 vCPUs (AMD EPYC).", "PBEsol fit of a bulk lattice, in VASP (1 atoms): 50 s on 16 vCPUs (AMD EPYC).", "RPBE fit of a bulk lattice, in VASP (1 atoms): 55 s on 16 vCPUs (AMD EPYC).", "LDA fit of a bulk lattice, in VASP (1 atoms): 34 s on 16 vCPUs (AMD EPYC).", "PBEsol relaxation of a slab, in VASP, 2 runs (36 to 49 atoms): 375 to 687 s each on 32 vCPUs (AMD EPYC, Intel Xeon).", "r²SCAN+rVV10 single point of a slab, in VASP (49 atoms): 2,511 s on 32 vCPUs (AMD EPYC).", "PBEsol relaxation of a slab, in VASP, 10 runs (4 to 13 atoms): 33 to 395 s each on 16 vCPUs (AMD EPYC, Intel Xeon).", "r²SCAN+rVV10 single point of a slab, in VASP, 10 runs (4 to 13 atoms): 182 to 1,030 s each on 16 vCPUs (AMD EPYC, Intel Xeon).", "PBEsol single point of a slab, in VASP, 3 runs (36 to 49 atoms): 791 to 1,668 s each on 32 vCPUs (AMD EPYC).", "PBEsol single point of a slab, in VASP, 10 runs (4 to 13 atoms): 43 to 383 s each on 16 vCPUs (AMD EPYC, Intel Xeon).", "RPBE single point of a slab, in VASP (49 atoms): 1,370 s on 32 vCPUs (Intel Xeon).", "RPBE single point of a slab, in VASP, 10 runs (4 to 13 atoms): 32 to 542 s each on 16 vCPUs (AMD EPYC, Intel Xeon).", "LDA single point of a slab, in VASP (49 atoms): 2,075 s on 32 vCPUs (AMD EPYC).", "LDA single point of a slab, in VASP, 10 runs (4 to 13 atoms): 43 to 362 s each on 16 vCPUs (AMD EPYC, Intel Xeon)."]}